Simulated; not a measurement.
{"formula": "Pb5CuBr12", "space_group": "C2/m", "property": "magnetic ordering temperature, exchange couplings and magnons", "method": {"name": "r²SCAN+U+rVV10 (U = 3 eV on Cu) fit to collinear orders' energies, with a classical Monte Carlo", "program": "The DFT code and UppASD 6.0.2", "known_error": "Our tests had too few crystals with such spins to give its error."}, "notes": ["These values belong to the calculated collinear order, which may well not be the real one, and another order would have others.", "The couplings are from the energies of collinear orders, with the relaxed crystal held. 10 runs were made, in cells of up to 36 atoms. The k-meshes have 16 to 20 points.", "Without a U, this fit gave KCuF₃ five times its measured temperature, so with spins on Cu its temperatures may be far too high.", "The model leaves out anisotropy, which can hold a collinear order against a small gain.", "The Curie–Weiss temperature is much rougher than an ordering temperature, and can have the wrong sign where couplings compete.", "A coupling's neighbours are the number of such pairs that an atom of its first site has, on average.", "With the same couplings, quantum spins S would have mean-field and Curie–Weiss temperatures (S + 1)/S times as large as these classical ones.", "With a U the couplings and magnons may still be too strong. Classical spins order too low, which can hide that in the temperature.", "The values leave out spin–orbit coupling.", "The remaining notes are on the crystal's structure and ground state.", "In our tests on five chlorides and bromides, the gap in r²SCAN with a U was up to 1.5 eV too narrow.", "r²SCAN+U+rVV10 can choose the wrong magnetic order, or give one to a crystal that really has none.", "Where Cu is beyond divalent, the gap and the moments can be false: r²SCAN with a U gave both to LaCuO₃, whose films are paramagnetic metals (Wang et al., arXiv:2504.07369, 2025)."], "caution": "Some of these results are doubtful; see the notes after them.", "structure": {"cell": {"a": 7.493, "b": 12.892, "c": 12.81, "beta": 103.39}, "sites": [["Pb", "2a", 0, 0, 0], ["Pb", "4g", 0, 0.3328, 0], ["Pb", "4h", 0, 0.1599, 0.5], ["Cu", "2d", 0, 0.5, 0.5], ["Br", "4i", 0.2167, 0, 0.6347], ["Br", "4i", 0.3856, 0, 0.1352], ["Br", "8j", 0.1846, 0.3646, 0.6147], ["Br", "8j", 0.1119, 0.1674, 0.8598]], "relaxed_in": "r²SCAN+U+rVV10 (U = 3 eV on Cu)", "starting_structure": "a calculated one from the Alexandria database"}, "values": {"curie_temperature_K": null, "mean_field_temperature_K": null, "curie_weiss_temperature_K": -0.068, "model_keeps_the_order": false, "magnon_bandwidth_meV": null, "mean_spins_with_what_they_induce_μB": {"Cu": 1.0}, "chief_couplings": [{"pair": "Cu–Cu", "distance_Å": 7.46, "neighbours": 4, "J_meV": 0.02}, {"pair": "Cu–Cu", "distance_Å": 7.49, "neighbours": 2, "J_meV": -0.01}, {"pair": "Cu–Cu", "distance_Å": 12.81, "neighbours": 2, "J_meV": -0.03}]}, "ground_state": {"method": "r²SCAN+U+rVV10", "program": "dft", "energy_above_hull_meV_per_atom": 59, "magnetic_order": "ferromagnetic", "kind_of_order_is_decided_in_this_method": false}, "notes_on_the_results": {"notes": ["They are fitted to E = −Σ J e·e over pairs of unit vectors, so a positive J favours parallel spins. There are 3 couplings, out to 12.8 Å, which take in those of longer bonds. The fit misses the energies by 0.00 meV per spin, where those energies span 0.12 meV per spin. One of the orders lies 0.06 meV per spin below the calculated order.", "All of one atom's couplings add up to: Cu −0.02 meV.", "Cooled in UppASD, the model ends in a spiral with a period of about 20 Å, 0.06 meV per spin below this order. In that state the Cu–Cu pairs at 7.49 Å that are parallel in this order have a mean cosine of −0.35, and the Cu–Cu pairs at 12.81 Å that are parallel in this order have a mean cosine of −1.00.", "In a classical Monte Carlo (UppASD) the cooled state orders at 0.23 K, against 0.40 K in mean field. Since that state isn't the collinear order that was calculated, neither of its temperatures is given as a value. The order's stiffness depends on distant couplings, which stand in for all longer ones, so the Monte Carlo's figure is rough.", "The remaining notes are on the crystal's structure and ground state.", "The crystal's relaxation moved far from the starting structure.", "The magnetic order is undecided, since the lowest states are too close to rank with confidence. The spins lie 7.5 Å or more apart and hardly couple, so they would be paramagnetic at all but the lowest temperatures."]}, "run_times": {"this_property": ["r²SCAN+U+rVV10 single point, 10 runs (36 atoms, spin-polarised): from 18 s to 56 s (both of those: 16 k-points) on 16 vCPUs (Intel Xeon), summing to 5.6 min.", "UppASD, classical Heisenberg Monte Carlo temperature scan with the model's ground state (1 spin and 4 couplings per cell, supercells of some thousands of spins): 14 s on 16 vCPUs (Intel Xeon).", "Together these used 94 vCPU-minutes."]}}